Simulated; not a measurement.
{"formula": "Sr4RhTaO8", "space_group": "Cmmm", "property": "large polarons", "method": {"name": "r²SCAN, by Fröhlich's model and Feynman's solution of it, from the band masses, the Born charges and the vibrations at Γ", "program": "dft", "known_error": "In our tests on six simple semiconductors and halides, the electrons' coupling lay within 20% of the value that follows from measurements in five (listed by Devreese, arXiv:cond-mat/0004497) and was half of it in CuCl (whose measured phonon we took from memory), and holes, edges of d or f bands and compounds of Pb, Bi or Po weren't tested."}, "notes": ["Spin–orbit coupling is left out. Where an edge is made of the levels of Ta, other than s levels, it can change that carrier's mass severalfold, and the other values change with the mass.", "Masses are in electron masses, at the polar phonons' energy from each band edge, and α is the Fröhlich coupling. The model leaves out short-range forces, which can trap a carrier whatever its α.", "Here k is in the reciprocal vectors of the cell that is given.", "The remaining notes are on the crystal's structure and ground state.", "In our tests on compounds of Rh, Ir, Pd, Pt or Au with oxygen or a halogen, the gap in r²SCAN was typically 30 to 50% narrower than HSE06's, which may itself be too wide."], "values": {"electron_frohlich_coupling": 2.14, "electron_polaron_binding_meV": 127, "electron_polaron_mass_m_e": null, "hole_frohlich_coupling": 4.31, "hole_polaron_binding_meV": 264, "hole_polaron_mass_m_e": null, "mean_longitudinal_polar_phonon_meV": 56}, "structure": {"cell": {"a": 5.574, "b": 12.697, "c": 5.568}, "sites": [["Sr", "4i", 0, 0.3524, 0], ["Sr", "4j", 0, 0.1453, 0.5], ["Rh", "2a", 0, 0, 0], ["Ta", "2c", 0.5, 0, 0.5], ["O", "4i", 0, 0.1642, 0], ["O", "4j", 0, 0.34, 0.5], ["O", "8o", 0.2529, 0, 0.2539]], "relaxed_in": "r²SCAN", "starting_structure": "a guess, made by putting other elements into another crystal's structure, and relaxing or resizing it with learned potentials"}, "ground_state": {"method": "r²SCAN", "program": "dft", "energy_above_hull_meV_per_atom": 0, "magnetic_order": "none"}, "notes_on_the_results": {"notes": ["ε∞ is 4.64 and ε₀ is 18.1, and 1/ε∞ − 1/ε₀, as a mean over directions, is 0.159. The longitudinal polar modes that screen most lie between 22 and 97 meV. One mean stands for them only roughly.", "Electrons, at the zone-boundary point k = (0, 1, 0): the conductivity mass is 0.47, and α uses ⟨√m⟩² = 0.73. Summed over the polar modes, α is 2.14, and with a mean phonon of 58 meV the length √(ħ/2mω) is 9.5 Å. The polaron is bound by 127 meV, and its mass is 0.93. With the band's anisotropy, the coupling adds to the polaron's mass, to first order, as α = 3.15 would in a round band. By direction and band, the masses run from about 0.30 to 360 or more, so one mass stands for them only roughly. The conductivity mass and the polaron's mass are unsure, since they depend on how the band is interpolated and averaged between the calculated directions. The band is no ellipsoid, and by a rough estimate its warping could change the polaron's mass by a tenth to a fifth. So the polaron's mass counts as no value. At 0.49 Å⁻¹ from this edge the band is still within 0.01 eV of it, so these carriers' values are rough.", "Holes, at the zone-boundary point k = (0.5, 0.5, 0.5): the conductivity mass is 2.0, and α uses ⟨√m⟩² = 2.9. Summed over the polar modes, α is 4.31, and with a mean phonon of 58 meV the length √(ħ/2mω) is 4.7 Å. The polaron is bound by 264 meV, and its mass is 13. With the band's anisotropy, the coupling adds to the polaron's mass, to first order, as α = 6.23 would in a round band. By direction and band, the masses run from about 1.3 to 120 or more, so one mass stands for them only roughly. The polaron's mass counts as no value, since at so strong a coupling it rises steeply with any error in α, and the carrier may trap itself. Another valley at the zone-boundary point k = (0, 1, 0), 0.07 eV further from the gap, is left out.", "Each band within 0.12 eV of an edge is calculated out to 0.4 Å⁻¹ from it, and interpolated smoothly between the calculated directions. The conductivity mass is from the carriers' mean squared speed in those bands, by Boltzmann's weights. Their kT is set to two fifths of the phonons' energy, so that a parabolic band's current would be carried at that energy.", "For the coupling and the range of masses, a band is taken as a parabola in each direction, which understates α and the polaron's mass where it flattens further out. Where it doesn't reach the phonons' energy, the parabola is fitted where it comes nearest to that, and is rough. In the coupling, a split-off band counts by its Boltzmann factor at 300 K, or is left out if it's over 0.04 eV away and flat in some direction. A polaron's mass is the conductivity mass times the factor that Feynman's whole solution gives for the ellipsoid that best fits its band."]}, "run_times": {"this_property": ["r²SCAN DFPT Γ-point phonons, permittivity and Born charges with their ground state (14 atoms, 96 k-points, further k-points of its own for the field's response): 52 s on 16 vCPUs (AMD EPYC).", "r²SCAN single point with band energies, 4 runs (14 atoms, 48 k-points): from 8 s (bands at 15 k-points) to 21 s (bands at 56 k-points) on 4 vCPUs (Intel Xeon), summing to 51 s.", "r²SCAN single point with band energies (14 atoms, 48 k-points, bands at 91 k-points): 8 s on 16 vCPUs (AMD EPYC).", "r²SCAN single point with band energies (14 atoms, 48 k-points, bands at 338 k-points): 86 s on 4 vCPUs (Intel Xeon).", "Together these used 25 vCPU-minutes."]}}